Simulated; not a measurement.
{"material": "amorphous Fe₆₀P₂₃Co₁₇", "nominal_atomic_percent": {"Co": 17.0, "Fe": 60.0, "P": 23.0}, "how_its_cells_were_made": "The learned potential PET-OMat-S 1.0 cooled 4 melts of about 100 atoms (starting temperature 1600 to 1700 K) at 18 to 19 K/ps, with its pressure corrected to DFT's, to 45% of their starting temperature, and then to 300 K in a few ps. VASP, in r²SCAN at one k-point, with collinear spin from a ferromagnetic start, then relaxed each glass's atoms and volume at 0 K. So fast a quench leaves more disorder than a real glass has, and the composition may really crystallise or unmix.", "cell": "Number 1 of 4. One cell's values scatter about the glass's.", "atoms_in_the_cell": {"Co": 17, "Fe": 60, "P": 23}, "structure": {"method": "A learned potential's quench, relaxed in r²SCAN by VASP.", "cubic_cell_side_angstrom": 10.527, "positions_angstrom": {"Co": [[4.99, 4.17, 0.7], [9.0, 7.87, 7.55], [6.44, 1.71, 8.27], [9.87, 8.84, 4.38], [7.65, 9.17, 3.51], [3.12, 5.67, 1.17], [3.02, 3.03, 1.74], [4.32, 4.52, 3.23], [9.7, 4.15, 3.01], [4.85, 8.16, 8.11], [7.87, 7.38, 5.22], [8.85, 1.73, 7.31], [3.34, 8.41, 1.47], [7.69, 2.29, 2.63], [7.05, 9.59, 8.34], [0.66, 2.7, 6.46], [8.2, 9.69, 5.95]], "Fe": [[1.57, 7.44, 4.55], [6.82, 2.54, 0.2], [8.43, 5.04, 4.86], [5.74, 8.81, 0.12], [3.4, 9.62, 3.66], [4.44, 2.0, 10.18], [1.81, 4.94, 3.28], [2.56, 3.24, 5.06], [5.46, 8.93, 2.49], [0.07, 4.78, 8.67], [10.15, 2.51, 9.81], [5.37, 6.56, 1.24], [8.69, 8.74, 10.0], [6.91, 3.54, 6.57], [7.62, 7.63, 1.41], [4.69, 10.45, 7.57], [1.94, 1.56, 10.46], [2.71, 4.44, 7.45], [1.99, 6.27, 9.43], [6.05, 5.57, 4.75], [3.12, 5.84, 5.38], [1.79, 1.08, 2.98], [9.84, 0.61, 3.07], [3.75, 10.07, 9.82], [6.27, 2.96, 4.38], [4.03, 6.95, 3.47], [8.88, 2.68, 4.95], [5.64, 8.67, 5.09], [0.98, 9.03, 2.43], [7.79, 5.73, 7.26], [3.16, 8.68, 6.02], [2.81, 3.89, 9.97], [1.41, 8.88, 9.93], [1.13, 6.76, 7.03], [10.24, 0.63, 5.6], [10.23, 6.63, 3.29], [0.53, 0.7, 8.23], [3.94, 1.86, 3.78], [4.45, 5.78, 9.39], [5.92, 0.54, 3.48], [8.4, 0.82, 9.58], [0.62, 2.7, 1.63], [2.41, 0.73, 5.86], [10.36, 7.48, 0.76], [8.8, 3.87, 0.63], [3.11, 1.69, 8.11], [8.78, 5.99, 9.87], [6.92, 4.75, 2.45], [0.46, 4.9, 5.36], [4.27, 0.5, 1.62], [7.45, 10.38, 1.24], [0.64, 5.04, 0.82], [5.36, 5.89, 7.11], [6.79, 7.13, 9.22], [5.11, 3.66, 8.44], [6.72, 0.95, 6.11], [0.61, 9.1, 6.68], [10.42, 10.5, 0.48], [4.6, 2.16, 6.37], [8.03, 3.58, 8.79]], "P": [[7.99, 0.71, 4.27], [9.94, 6.99, 5.63], [9.03, 1.68, 1.11], [9.32, 9.05, 2.06], [2.42, 9.95, 7.97], [0.53, 2.7, 4.08], [1.35, 2.87, 8.53], [2.21, 10.24, 1.13], [6.61, 4.94, 9.95], [8.93, 5.81, 1.66], [6.56, 7.14, 3.36], [1.29, 9.8, 4.48], [9.2, 10.06, 7.86], [9.27, 3.92, 6.86], [5.48, 2.59, 2.18], [10.5, 7.22, 9.0], [4.62, 4.18, 5.67], [1.76, 7.0, 2.2], [6.74, 7.89, 6.98], [6.02, 0.33, 9.92], [3.29, 6.77, 7.5], [4.58, 0.16, 5.29], [3.72, 7.74, 10.04]]}}, "density": {"method": "The volume that VASP's r²SCAN gave after the learned potential's quench.", "known_error": "Against 31 measured amorphous metals it was 3% high on average, and its root-mean-square error in a change was 9%.", "g_per_cm3": 7.21}}